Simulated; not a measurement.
{"formula": "CaLaGe", "space_group": "P-62m", "property": "electric field gradients and quadrupole couplings", "method": {"name": "r²SCAN", "program": "dft", "known_error": "In our tests on 74 crystals, none a known magnet or with a U, 83 quadrupole couplings lay typically 10% from the measured ones, but small ones can be far off, and in four salts with nearly degenerate d orbitals Fe's Mössbauer splittings were mostly 1.6 to 3 times too large."}, "notes": ["The gradients are for atoms at rest. Vzz is the tensor's principal value of largest size. A coupling is the size of eQVzz/h, for the isotope's tabulated quadrupole moment Q (Stone, IAEA, INDC(NDS)-0833, 2021). A site's number counts its element's sites in the structure's order.", "The gradients are those of the magnetic state, whose order, uneven filling of the orbitals or slight distortion can give a site a gradient or an asymmetry that the structure's symmetry forbids. Where it makes a site's atoms differ, the largest is given. An NQR line leaves out the hyperfine field of that order, which would split it.", "The remaining notes are on the crystal's structure and ground state.", "r²SCAN can give a metal moments that are too large, or that the real one lacks, and can choose the wrong order."], "caution": "Some of these results are doubtful; see the notes after them.", "values": {"sites": {"Ca": {"Vzz_1e21_V_per_m2": 1.68, "asymmetry": 0.29, "isotope": "43Ca", "quadrupole_coupling_size_MHz": 1.66, "highest_NQR_line_MHz": 0.353}, "La": {"Vzz_1e21_V_per_m2": 8.43, "asymmetry": 0.08, "Vzz_axis": "at right angles to c (towards a neighbouring Ge)", "isotope": "139La", "quadrupole_coupling_size_MHz": 42.0, "highest_NQR_line_MHz": 8.99}, "Ge1": {"Vzz_1e21_V_per_m2": -3.12, "asymmetry": 0.0, "isotope": "73Ge", "quadrupole_coupling_size_MHz": 14.8, "highest_NQR_line_MHz": 2.47}, "Ge2": {"Vzz_1e21_V_per_m2": 1.43, "asymmetry": 0.0, "isotope": "73Ge", "quadrupole_coupling_size_MHz": 6.78, "highest_NQR_line_MHz": 1.13}}}, "structure": {"cell": {"a": 8.139, "c": 4.565}, "sites": [["Ca", "3f", 0.2592, 0, 0], ["La", "3g", 0.6027, 0, 0.5], ["Ge", "1b", 0, 0, 0.5], ["Ge", "2c", "1/3", "2/3", 0]], "relaxed_in": "r²SCAN", "starting_structure": "a calculated one from the Alexandria database"}, "ground_state": {"method": "r²SCAN", "program": "dft", "energy_above_hull_meV_per_atom": 31, "magnetic_order": "ferromagnetic"}, "notes_on_the_results": {"notes": ["Among the atoms of La, Vzz lies along 3 different directions.", "At Ca, Ge1 and Ge2, a coarser mesh of k-points may change the gradient by up to a quarter, or by 0.04 × 10²¹ V/m² where it is small."]}, "run_times": {"this_property": ["r²SCAN single point with electric field gradients, 2 runs (9 atoms, spin-polarised): 51 s (896 k-points) and 98 s (1,800 k-points) on 16 vCPUs (AMD EPYC)."]}}